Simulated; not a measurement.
{"formula": "Ga3ZrI7", "space_group": "Cm", "property": "Bader charges", "method": {"name": "r²SCAN+rVV10, with Bader's analysis of the density", "program": "our DFT code", "known_error": "In our tests on over 100 crystals, our DFT code's and VASP's mean charges of an element differed by 0.01 e in the median, and by about 0.3 e at most, in perchlorates, where our DFT code's match a calculation with all the electrons."}, "notes": ["A Bader charge is not an oxidation state: in a salt it's usually smaller, and in an alloy it also counts how the atoms share the space.", "Our own script averages the atoms' charges, and gives any maximum of the density on a bond between two like atoms of a non-metal or metalloid to those atoms.", "The values leave out spin–orbit coupling."], "caution": "The crystal's structure or ground state is in some doubt; see the notes after the results.", "structure": {"cell": {"a": 10.468, "b": 11.113, "c": 7.429, "beta": 105}, "sites": [["Ga", "2a", 0, 0, 0], ["Ga", "4b", 0.0443, 0.2735, 0.5552], ["Zr", "2a", 0.5587, 0, 0.0718], ["I", "2a", 0.055, 0, 0.6414], ["I", "2a", 0.3944, 0, 0.3219], ["I", "2a", 0.7033, 0, 0.7865], ["I", "4b", 0.229, 0.3198, 0.2741], ["I", "4b", 0.3966, 0.1893, 0.8628]], "relaxed_in": "r²SCAN+rVV10", "starting_structure": "a calculated one from the Alexandria database"}, "values": {"mean_charges_e": {"Ga": 0.59, "Zr": 1.99, "I": -0.54}, "mean_basin_volumes_Å3": {"Ga": 27.2, "Zr": 14.5, "I": 45.9}}, "ground_state": {"method": "r²SCAN+rVV10", "program": "our DFT code", "energy_above_hull_meV_per_atom": 82, "magnetic_order": "none"}, "notes_on_the_results": {"notes": ["The remaining notes are on the crystal's structure and ground state.", "The crystal's relaxation moved far from the starting structure.", "At its size, the gap in r²SCAN+rVV10 is typically 20 to 40% too narrow, by our tests, and can be under half the real one."]}, "run_times": {"this_property": ["Our DFT code, r²SCAN+rVV10 single point with Bader charges (11 atoms, 96 k-points): 12 s on 16 vCPUs (AMD EPYC)."]}}